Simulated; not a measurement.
{"formula": "Mg3Ni4In2", "space_group": "P-3m1", "property": "optical response and colour of a metal", "method": {"name": "r²SCAN", "program": "dft", "known_error": "In our tests on 21 metals, its reflectance near 633 nm missed the measured one by 4 percentage points in the median, but by 19 to 28 in copper, TiN and AuAl₂, and in an earlier test by 38 in VN."}, "notes": ["The spectrum is that of independent particles, without local fields or spin–orbit coupling. The free electrons' damping isn't calculated, but taken as 0.1 eV. The transitions between bands are smeared by 0.1 eV, and their lifetimes, which would smooth peaks and dips, are left out.", "A reflectance is a flat surface's at normal incidence, and the colour is that of its mirror reflection in daylight. They and ε are means over polarisations. The film is free-standing and has that mean ε, and the sunlight is AM1.5G. The sphere is far smaller than the wavelength, and a value for a range is a mean over photon energy. The dip is the lowest clear local minimum from 390 to 750 nm, and its place is only rough.", "The lowest plasmon is taken as the first energy at which ε₁ rises through zero with an ε₂ under 2, or under 5 if that zero is sharp. The strongest peak of energy loss can lie far higher. Over 8 eV ε₁ often grazes zero, so the plasmon can be many eV wide, and another zero could have counted. Its energy hasn't been tested against measurement."], "values": {"unscreened_plasma_energy_of_free_electrons_eV": 5.45, "least_unscreened_plasma_energy_over_polarisations_eV": 4.76, "polarisation_of_plasmon_and_onset": "across c", "lowest_plasmon_eV": 13.49, "interband_onset_eV": null, "reflectance_percent": {"450 nm": 43, "550 nm": 40, "633 nm": 46, "650 nm": 49}, "permittivity_at_633_nm": {"ε1": -1.8, "ε2": 9.8}, "dip_in_reflectance": {"wavelength_nm": 540, "reflectance_percent": 40}, "interband_ε2": {"0.5 eV": 36, "0.75 eV": 14, "1 eV": 13, "1.25 eV": 15, "1.5 eV": 13, "2 eV": 9.3, "3 eV": 16, "5 eV": 7.3}, "plasmonic_quality_−ε1/ε2_at_633_nm": 0.18, "colour_CIELAB": {"L*": 70, "a*": 5, "b*": -2, "C*": 5}, "sunlight_absorbed_by_an_opaque_piece_percent": 40, "daylight_through_a_10_nm_film_percent": 39, "width_of_hyperbolic_range_eV": 0.0, "absorption_of_a_small_sphere_in_water_um2_per_um3": {"400 to 700 nm": 18, "700 to 1350 nm": 8.1}, "mean_interband_ε2_from_800_to_2500_nm": 16}, "structure": {"cell": {"a": 4.349, "c": 8.178}, "sites": [["Mg", "1a", 0, 0, 0], ["Mg", "2d", "1/3", "2/3", 0.4222], ["Ni", "2c", 0, 0, 0.3394], ["Ni", "2d", "1/3", "2/3", 0.1055], ["In", "2d", "1/3", "2/3", 0.7868]], "relaxed_in": "r²SCAN", "starting_structure": "a calculated one from the Alexandria database"}, "ground_state": {"method": "r²SCAN", "program": "dft", "energy_above_hull_meV_per_atom": 52, "magnetic_order": "none"}, "notes_on_the_results": {"notes": ["The free electrons' plasma energy is 5.45 eV (5.8 across c and 4.8 along c). The plasmon is given for light polarised across c, where the crystal conducts best. That polarisation's ε₁ first rises through zero at 2.18 eV, but with an ε₂ of 10 that is too damped to count as a plasmon. The lowest zero that is sharp, or has little loss, is the plasmon at 13.49 eV.", "Up to 8 eV, the mean ε₂ of the transitions between bands has a local peak of 17 at 3.1 eV. For light polarised across c, the ε₂ of the transitions between bands is already over 1 at 0.3 eV, the lowest energy that is looked at, so no onset is given. A clear window, in which it stays under 1 just above the plasmon, is looked for only where the plasmon lies under 5 eV.", "At 633 nm, by axis, ε is −3.2 + 10i across c and 0.90 + 9.2i along c. Depending on the polarisation, it reflects 50% across c and 39% along c, a contrast of 11 points.", "Between 0.5 and 5 eV, a small sphere of it in water absorbs with its most prominent peak at 2.00 eV, where its cross-section for each volume is 20 μm² per μm³ and ε is −2.4 + 9.9i for the polarisation that absorbs most. By 5 eV that cross-section has risen further, to 71. The sphere's plasmon needs ε₁ near −3.5 and a small ε₂.", "From 1.91 eV to 2.18 eV, ε₁ is negative for one polarisation and positive for another, and that is the widest of several such stretches. But to count as hyperbolic it has to be larger in size than ε₂ in both, and no such range is 0.05 eV wide. Within that stretch it comes nearest at 2.02 eV, where ε is −2.1 + 9.9i across c and 2.0 + 9.3i along c."]}, "run_times": {"this_property": ["r²SCAN single point with independent-particle optics (9 atoms, 576 k-points, 129 bands, k·p interpolation between the k-points): 96 s on 4 vCPUs (AMD EPYC)."]}}